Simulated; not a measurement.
{"series": "Defects on O's site in Al2O3, at a charge of 0, as scatterers of heat", "what_changes": "the guest", "about": "These values are gathered from the members' own records, and the series may have further members that aren't given here. A pair of members is compared in the methods that have both. The methods disagree on it if two put it in opposite orders, each by more than any stated margin, and it's otherwise too close to tell if one is within that margin. Signs are counted likewise. A percentage is null where the mean size is within the margin. Agreement between methods doesn't show that they're right.", "quantities": [{"quantity": "the thermal resistivity that 1e20 defects per cm³ add at 300 K, in m K/kW", "methods_and_checks": ["Each value is from VASP's force constants in that method, our T-matrix for one defect, and phono3py's Boltzmann equation, with our own sum over the three lowest branches. HSE06 and PBEsol take part of their force constants from r²SCAN, so the three aren't independent. Scattering by free carriers is left out, and for dopants that give them the measured added resistivity is typically four times r²SCAN's. For other impurities r²SCAN's is typically off by a factor of 1.6, either way. Both missed our pass mark of 1.5. Defects nearly always lower the conductivity, so the tally of signs says little here."], "members": [{"member": "a vacancy", "r²SCAN": 2.96, "HSE06": 3.0, "PBEsol": 3.16}, {"member": "C", "r²SCAN": 1.69, "HSE06": 1.74, "PBEsol": 1.92}, {"member": "N", "r²SCAN": 0.746, "HSE06": 0.734, "PBEsol": 0.891}, {"member": "P", "r²SCAN": 8.53, "HSE06": 8.64, "PBEsol": 8.93}, {"member": "S", "r²SCAN": 4.5, "HSE06": 4.56, "PBEsol": 4.69}, {"member": "As", "r²SCAN": 13.5, "HSE06": 13.7, "PBEsol": 14.0}, {"member": "Se", "r²SCAN": 10.4, "HSE06": 10.6, "PBEsol": 10.8}], "agreement": {"all methods": {"on_each_member's_sign": {"agree": 7, "disagree": 0}, "on_each_pair's_order": {"agree": 21, "disagree": 0}}, "HSE06 against r²SCAN": {"on_each_member's_sign": {"agree": 7, "disagree": 0}, "on_each_pair's_order": {"agree": 21, "disagree": 0}, "mean_difference": 0.0926, "mean_absolute_difference_as_percent_of_the_mean_size": 1.6, "mean_absolute_difference_in_changes_between_members_as_percent_of_their_mean_size": 1.7}, "PBEsol against r²SCAN": {"on_each_member's_sign": {"agree": 7, "disagree": 0}, "on_each_pair's_order": {"agree": 21, "disagree": 0}, "mean_difference": 0.295, "mean_absolute_difference_as_percent_of_the_mean_size": 4.9, "mean_absolute_difference_in_changes_between_members_as_percent_of_their_mean_size": 2.8}}}, {"quantity": "the fall in the conductivity, as a mean over directions, at 300 K with 1e20 defects per cm³, in per cent", "methods_and_checks": ["Each value is from VASP's force constants in that method, our T-matrix for one defect, and phono3py's Boltzmann equation, with our own sum over the three lowest branches. HSE06 and PBEsol take part of their force constants from r²SCAN, so the three aren't independent. Scattering by free carriers is left out, and for dopants that give them the measured added resistivity is typically four times r²SCAN's. For other impurities r²SCAN's is typically off by a factor of 1.6, either way. Both missed our pass mark of 1.5. Defects nearly always lower the conductivity, so the tally of signs says little here."], "members": [{"member": "a vacancy", "r²SCAN": 10.3, "HSE06": 9.9, "PBEsol": 10.2}, {"member": "C", "r²SCAN": 6.2, "HSE06": 6.0, "PBEsol": 6.4}, {"member": "N", "r²SCAN": 2.8, "HSE06": 2.6, "PBEsol": 3.1}, {"member": "P", "r²SCAN": 24.9, "HSE06": 24.1, "PBEsol": 24.3}, {"member": "S", "r²SCAN": 14.9, "HSE06": 14.3, "PBEsol": 14.4}, {"member": "As", "r²SCAN": 34.4, "HSE06": 33.4, "PBEsol": 33.4}, {"member": "Se", "r²SCAN": 28.8, "HSE06": 27.9, "PBEsol": 28.0}], "agreement": {"margin": 1.0, "all methods": {"on_each_member's_sign": {"agree": 7, "disagree": 0}, "on_each_pair's_order": {"agree": 21, "disagree": 0}}, "HSE06 against r²SCAN": {"on_each_member's_sign": {"agree": 7, "disagree": 0}, "on_each_pair's_order": {"agree": 21, "disagree": 0}, "mean_difference": -0.586, "mean_absolute_difference_as_percent_of_the_mean_size": 3.4, "mean_absolute_difference_in_changes_between_members_as_percent_of_their_mean_size": 2.7}, "PBEsol against r²SCAN": {"on_each_member's_sign": {"agree": 7, "disagree": 0}, "on_each_pair's_order": {"agree": 21, "disagree": 0}, "mean_difference": -0.357, "mean_absolute_difference_as_percent_of_the_mean_size": 2.9, "mean_absolute_difference_in_changes_between_members_as_percent_of_their_mean_size": 4.1}}}, {"quantity": "the guest's mean stiffness against being moved alone, as a change in per cent from that of the atom that it replaces", "methods_and_checks": ["Each value is from VASP's force constants in that method, our T-matrix for one defect, and phono3py's Boltzmann equation, with our own sum over the three lowest branches. HSE06 and PBEsol take part of their force constants from r²SCAN, so the three aren't independent. Scattering by free carriers is left out, and for dopants that give them the measured added resistivity is typically four times r²SCAN's. For other impurities r²SCAN's is typically off by a factor of 1.6, either way. Both missed our pass mark of 1.5."], "members": [{"member": "C", "r²SCAN": -7.0, "HSE06": -8.0, "PBEsol": -7.0}, {"member": "N", "r²SCAN": -4.0, "HSE06": -4.0, "PBEsol": -3.0}, {"member": "P", "r²SCAN": 34.0, "HSE06": 33.0, "PBEsol": 33.0}, {"member": "S", "r²SCAN": 45.0, "HSE06": 43.0, "PBEsol": 44.0}, {"member": "As", "r²SCAN": 40.0, "HSE06": 38.0, "PBEsol": 39.0}, {"member": "Se", "r²SCAN": 55.0, "HSE06": 53.0, "PBEsol": 54.0}], "agreement": {"margin": 2.0, "all methods": {"on_each_member's_sign": {"agree": 6, "disagree": 0}, "on_each_pair's_order": {"agree": 15, "disagree": 0}}, "HSE06 against r²SCAN": {"on_each_member's_sign": {"agree": 6, "disagree": 0}, "on_each_pair's_order": {"agree": 15, "disagree": 0}, "mean_difference": -1.33, "mean_absolute_difference_as_percent_of_the_mean_size": 4.3, "mean_absolute_difference_in_changes_between_members_as_percent_of_their_mean_size": 3.0}, "PBEsol against r²SCAN": {"on_each_member's_sign": {"agree": 6, "disagree": 0}, "on_each_pair's_order": {"agree": 15, "disagree": 0}, "mean_difference": -0.5, "mean_absolute_difference_as_percent_of_the_mean_size": 2.7, "mean_absolute_difference_in_changes_between_members_as_percent_of_their_mean_size": 2.8}}}]}